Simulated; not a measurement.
{"what": "Modifying a surface, as before an etch: O replaced by S, on bare bixbyite In₂O₃(111)", "coverage": "12 exchanges in the cell, which is 6.8 per nm², or 12 for each (1×1) cell of the unreconstructed face", "series": "The coverage changes, through 1, 3, 6, 9, 12 and 18 in the cell.", "method": "Plane-wave PAW DFT in our DFT code, with a smooth cutoff centred on 570 eV, a Γ-centred 2×2 mesh, a dipole correction, and Gaussian smearing of 0.02 eV, extrapolated to zero. Slabs and gases were relaxed in r²SCAN+rVV10. RPBE, rev-vdW-DF2 and HSE06 are single points on the r²SCAN+rVV10 structures and lattice, and of those only rev-vdW-DF2 has dispersion. The cell keeps the untreated lattice, so a modified layer can be strained. Energies have no zero-point, thermal or spin–orbit terms, and none is a barrier. Each slab's energy had a search for lower electronic states, spin-polarised ones included (a lighter one in HSE06). Each gas is the lowest of a few shapes, in each functional's own lowest spin, which needn't be the measured ground state.", "starting_surface": "In₄₈O₇₂, over 177.7 Å². The slab was cut from the bulk crystal, with 3 trilayers, of which the lowest is held. Its back is bare and relaxed.", "search": "Basin hopping with short anneals, on the learned potentials PET-MAD-XS and PET-MAD-S (1.6), which have no spin, tried 14,113 structures, with the added atoms on the surface, in its bonds and beneath it. The surface's own atoms could move, but none was added or lost beyond the exchange, which fixes only the net composition. A structure didn't count if a molecule had come off, if two like added atoms had bonded, if one lay among the held atoms, or if it stood over 6 Å above the starting top. DFT calculated 16 of them and relaxed 11, with PET-MAD-S choosing the optimiser's steps. The lowest in this cell needn't be the real surface's form, nor one that it can reach.", "known_errors": "This surface's values haven't been checked against measurements. On elemental metals, r²SCAN+rVV10 overbound 14 measured adatoms by a mean 12% of their bonds (0.41 eV), and RPBE erred by 5%. Against nine measured enthalpies of reactions among main-group gases, the bare electronic energies were off by a mean 2% (0.16 eV) in r²SCAN+rVV10, 8% in RPBE, 5% in rev-vdW-DF2 and 2% in HSE06. Against four of tungsten's fluorides, which also lack spin–orbit coupling, r²SCAN+rVV10 overbound by a mean 7% (0.9 eV). Removal energies haven't been checked against measurements, and aren't etch rates. They can jump by several eV between coverages, with how well the hole heals. Of about 1,600 whose remaining atoms another calculation also reached, a fifth were over 10% lower with the rest in its lowest known form. RPBE's removal energies can be far below the others'. In one test each on Si, TiN and HfO₂, relaxing the slabs in RPBE at its own volume raised them by 1, 5 and 19% (up to 0.65 eV), which closed under a fifth of that difference. A second search, twice as hard and from another seed, ended over 0.05 eV a cell above or below the first in 3 of 78 plain overlayers, and in 33 of 76 rebuilt layers. Those 33 differed by a median 3% of the mean reaction energy (0.04 eV), and four by over 10%. On the same structures and one k-point, VASP differed from our DFT code by a mean 0.7% in both 173 reaction energies (0.01 eV) and 100 removal energies (0.03 eV).", "lowest_structure_in_r²SCAN+rVV10": "The added atoms lie on the surface, and break none of its back bonds.", "reaction_energies_eV (negative is downhill)": [{"reaction": "O(surface) + H₂S(g) → S(surface) + H₂O(g)", "mean_from_the_starting_surface": {"r²SCAN+rVV10": -0.82, "RPBE": -0.69, "rev-vdW-DF2": -0.81, "HSE06": -0.92}, "methods_on_its_sign": "they agree", "mean_from_9_to_12_in_the_cell": {"r²SCAN+rVV10": -0.25, "RPBE": -0.2, "rev-vdW-DF2": -0.32, "HSE06": -0.34}}, {"reaction": "O(surface) + 1/2 S₂(g) → S(surface) + 1/2 O₂(g)", "mean_from_the_starting_surface": {"r²SCAN+rVV10": 0.85, "RPBE": 0.91, "rev-vdW-DF2": 0.85, "HSE06": 0.75}, "methods_on_its_sign": "they agree"}], "the_modified_layer": {"about": "All in r²SCAN+rVV10, as means over each group. For the surface's own atoms, two numbers are the values before and after the modification. Bonds are judged by distance. A back bond joins two of the starting surface's atoms, other than H and terminal groups, and counts as broken once it's 25% longer or another atom has gone into it. ICOHP (more negative for a stronger covalent bond, and not a bond energy) and the bond order ICOBI come from our DFT code's own, still provisional projection, and compare only between bonds of the same elements. Bader's charges are left out where their basins are in doubt. Löwdin's depend on the projection, and show only trends.", "added_atoms": [{"atoms": "12 S, bonded to 3 In", "height_over_those_Å": 1.42, "Bader_charge_e": -0.88, "Löwdin_charge_e": -0.3, "S–In": {"length_Å": 2.492, "range_Å": [2.38, 2.65], "ICOHP_eV": -4.27, "ICOBI": 0.66}}], "lowest_and_highest_added_atom_over_the_starting_top_Å": [0.31, 0.74], "mean_distance_to_the_nearest_like_added_atom_Å": {"S": 3.45}, "the_surface's_atoms": [{"atoms": "3 In, bonded to 1 S of the added atoms", "rise_Å": -0.04, "Bader_charge_e": [1.89, 1.72], "change_of_Löwdin_charge_e": -0.19, "back_bonds_an_atom": {"before": 5.0, "kept": 4.0, "lost_in_the_exchange": 1.0}, "kept_back_bonds": {"to": "O", "length_Å": [2.155, 2.165], "ICOHP_eV": [-3.68, -3.46], "ICOBI": [0.46, 0.42]}}, {"atoms": "6 In, bonded to 2 S of the added atoms", "rise_Å": 0.07, "Bader_charge_e": [1.89, 1.66], "change_of_Löwdin_charge_e": -0.3, "back_bonds_an_atom": {"before": 5.0, "kept": 3.0, "lost_in_the_exchange": 2.0}, "kept_back_bonds": {"to": "O", "length_Å": [2.171, 2.159], "ICOHP_eV": [-3.53, -3.54], "ICOBI": [0.433, 0.43]}}, {"atoms": "7 In, bonded to 3 S of the added atoms", "rise_Å": 0.05, "Bader_charge_e": [1.93, 1.59], "change_of_Löwdin_charge_e": -0.43, "back_bonds_an_atom": {"before": 5.6, "kept": 2.6, "lost_in_the_exchange": 3.0}, "kept_back_bonds": {"to": "O", "length_Å": [2.262, 2.263], "ICOHP_eV": [-2.74, -2.79], "ICOBI": [0.331, 0.348]}}], "broken_back_bonds_in_the_cell": 0}, "levels_eV": {"about": "The edges are the highest filled and lowest empty levels on the mesh, from the vacuum over the top face. The whole slab's are often states of its untreated back, so the upper half's take only levels with a third or more of their weight above about the starting slab's middle, and can jump by 1 eV or more as a level crosses that share. They are a thin slab's, which may be surface states, and aren't the bulk's ionisation energy or electron affinity.", "edges": {"r²SCAN+rVV10": {"before": {"whole_slab": [-6.5, -5.09], "upper_half": [-6.5, -5.09]}, "after": {"whole_slab": [-6.61, -5.92], "upper_half": [-6.61, -4.55]}}, "HSE06": {"before": {"whole_slab": [-7.18, -4.8], "upper_half": [-7.18, -4.8]}, "after": {"whole_slab": [-6.98, -5.68], "upper_half": [-6.98, -4.26]}}}, "rise_of_the_vacuum_level_over_the_held_atoms'_potential": {"r²SCAN+rVV10": 1.1, "RPBE": 1.05, "rev-vdW-DF2": 0.88, "HSE06": 1.15}}, "other_structures": {"others_that_r²SCAN+rVV10_relaxed_to_within_0.01_to_0.2_eV_a_cell": 2, "some_with_other_sites_or_bonds (which needn't be the next lowest)": [{"r²SCAN+rVV10_energy_above_this_one_eV_a_cell": 0.12, "added_atoms": "11 S bonded to 3 In; 1 S bonded to 4 In, with at least one of those over 0.6 Å above it. Broken bonds of the surface's own: 1."}]}, "structure": {"about": "Relaxed in r²SCAN+rVV10, in Cartesian Å, and without its 58 deepest atoms.", "cell": [[14.324, 0.0, 0.0], [-7.162, 12.405, 0.0], [0.0, 0.0, 27.0]], "added": ["S 5.26 11.36 10.69", "S 0.04 2.16 10.69", "S -5.31 11.28 10.69", "S 3.64 1.83 10.41", "S 10.92 2.24 10.41", "S 6.92 8.34 10.41", "S 3.47 8.28 10.27", "S -1.74 5.25 10.27", "S -1.75 11.28 10.27", "S 5.35 5.28 10.26", "S 9.06 5.13 10.26", "S 7.07 1.99 10.26"], "others": ["In 7.16 12.40 9.33", "In 7.32 6.36 9.11", "In 9.00 2.88 9.11", "In 5.15 3.16 9.11", "In 11.00 0.13 9.08", "In 1.77 2.81 9.08", "In 8.71 9.46 9.08", "In -3.81 12.22 8.90", "In 5.33 9.59 8.90", "In -1.53 2.99 8.90", "In -3.56 6.28 8.88", "In 3.50 6.18 8.88", "In 0.06 12.34 8.88", "In -1.79 9.60 8.58", "In -0.26 6.06 8.58", "In 2.04 9.15 8.58", "O 0.36 10.27 8.32", "O -1.92 7.58 8.32", "O 1.55 6.95 8.32", "O 9.14 0.70 8.21", "O 3.19 4.14 8.21", "O 9.15 7.57 8.21", "O -3.86 10.15 8.06", "O 3.56 10.67 8.06", "O 0.29 3.99 8.06", "O 12.71 0.93 7.99", "O 1.61 0.93 7.99", "O 7.16 10.54 7.99", "O 7.06 6.05 7.04", "O 5.55 3.10 7.04", "O 8.86 3.26 7.04", "O 3.83 6.44 6.76", "O 10.83 5.86 6.76", "O 6.83 0.09 6.76", "O 12.36 3.38 6.67", "O 3.90 0.01 6.66", "O 5.21 9.02 6.66", "O -0.34 6.23 6.43", "O -1.60 9.58 6.43", "O 1.93 9.00 6.43", "In 8.97 6.98 6.16", "In 3.79 4.27 6.16", "In 8.72 1.15 6.16", "In -2.06 7.44 6.09", "In 0.31 10.46 6.09", "In 1.74 6.90 6.09", "In 7.16 4.13 5.99", "In -3.59 10.35 5.96", "In -0.01 4.12 5.96", "In 3.59 10.34 5.96"]}, "beyond_DFT": {"method": "The RPA is exact exchange and the random-phase approximation's correlation on PBEsol's orbitals, in our DFT code, as single points without spin on the r²SCAN+rVV10 structures, and rSE adds renormalised single excitations. The slabs have one shifted k-point, or 2×2 where that needed a large correction, and 10 Å or more of vacuum, and the response a cutoff of 200 eV, with our DFT code's own corrections for the mesh and that cutoff. A 2×2 mesh moved three such energies by at most 2%, and six with large corrections by 1 to 22% (about 0.02 eV at most). 400 eV moved three on Si(100) by about 1%. These values haven't been checked against measurements.", "k_mesh": "1×1", "reaction": "O(surface) + H₂S(g) → S(surface) + H₂O(g)", "mean_from_the_starting_surface_eV": {"RPA": -0.82, "RPA+rSE": -0.55}}, "run_times": ["r²SCAN+rVV10 relaxation of the starting surface in our DFT code, with other functionals' single points (120 atoms): 1,735 s on 16 vCPUs (Intel Xeon).", "r²SCAN+rVV10 relaxations of a gas in our DFT code, with other functionals' single points, 4 runs (2 to 3 atoms): 143 to 800 s each on 8 vCPUs (AMD EPYC).", "relaxations with the treatment undone, on the learned potential PET-MAD-S (1.6): 187 s on 16 vCPUs (Intel Xeon).", "HSE06 single points in our DFT code, from r²SCAN+rVV10's states (120 atoms): 53 s on one H200.", "basin hopping on the learned potentials PET-MAD-XS and PET-MAD-S (1.6), 2 runs (120 atoms): 2,709 to 3,029 s each on 16 vCPUs (AMD EPYC).", "r²SCAN+rVV10 relaxations of a coverage's candidates in our DFT code, with other functionals' single points (120 atoms): 7,540 s on 16 vCPUs (AMD EPYC 9755).", "HSE06 single points in our DFT code, from r²SCAN+rVV10's states (120 atoms): 1,543 s on 32 vCPUs (Intel Xeon).", "the RPA on PBEsol's orbitals, in our DFT code, 3 runs (3 to 120 atoms): 13 to 93 s each on one H100.", "the RPA on PBEsol's orbitals, in our DFT code (120 atoms): 87 s on one H200."]}